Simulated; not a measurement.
{"fragment": "SiHF2", "formula": "SiHF2", "face": "CoSi(100)", "about": "Part of a network of reactions for the thermal atomic layer deposition of CoSi on itself. The slab was cut from the crystal at rev-vdW-DF2's lattice (a = 4.419 Å), and is 7.5 Å thick, with its lowest 50% of atoms held and Co and Si outermost. In rev-vdW-DF2 it had the lowest surface energy, by only 1 to 3%, of 29 endings of 6 low-index faces that aren't polar, each in its smallest cell, at chemical potentials midway between those of the film's equilibria with its two neighbouring solids. In rev-vdW-DF2's tests of this slab with Cl, CO and an adatom, a finer k-mesh than the energies' moved an energy of adsorption by up to 0.008 eV (0.5%), a wider cell (where the site was the same) by 0.005 eV (0.3%), and more held layers by 0.01 eV (0.7%), where the percentages are of those energies' mean size. The clean slab has no moment in rev-vdW-DF2, but r²SCAN+rVV10 has a magnetic state that is 20 meV an atom lower, which isn't used.", "method": "Plane-wave PAW DFT. rev-vdW-DF2 made the structures and vibrations, from starts that learned potentials proposed, and r²SCAN+rVV10, optB88-vdW and RPBE are single points on those structures. optB88-vdW is close kin to rev-vdW-DF2, so their agreement shows little, and RPBE has no dispersion, so it binds large fragments too weakly. A star marks what is adsorbed. Each fragment is alone in its cell on a clean face, where a film that grows is crowded and rough. Energies are electronic, with no zero-point energy unless they say so. The slab is Co48Si48, with its lowest 48 atoms held, in a cell of 1.17 nm² by 22.5 Å, with a dipole correction. Its k-mesh is 2×2 shifted for structures and 3×3 for energies, which are extrapolated from a Gaussian smearing of 0.2 eV. Each energy had a search for lower electronic states. rev-vdW-DF2's also tested for a magnet, and the other methods have spin only where it found one. Free molecules and solids were relaxed in rev-vdW-DF2 too, in cells and meshes of their own, and each method has one cutoff for them and the slab. Atoms count as bonded within 1.22 times the sum of their covalent radii plus 0.1 Å, and hollows of different stacking aren't told apart. Wavenumbers are with the slab held still, so by the reduced mass the stretch of a bond to one of its atoms is too low, by up to about half where that atom is much the lighter.", "search": "The learned potential PET-MAD relaxed 48 starts, which were made by docking it at random sites. It then tried 32 changes to the lowest. Another learned potential relaxed 96 more starts. DFT relaxed 3 of the proposed structures.", "known_errors": ["Against 9 binding energies of H, O and small molecules on Ru, Rh and Ir, derived from measurements, the mean absolute error was 0.33 eV (29% of the mean size) in rev-vdW-DF2, 0.49 (43%) in r²SCAN+rVV10, 0.33 (29%) in optB88-vdW and 0.29 (25%) in RPBE. In rev-vdW-DF2, all of them were too strong. RPBE's error is mostly that of NH₃ and two alkanes, which it binds too weakly or not at all. In rev-vdW-DF2, 7 differences between them of over 0.2 eV (0.61 on average) were 25% off, and 100% had the right sign. So rev-vdW-DF2 missed our pass mark (0.2 eV and 25%, with differences under 50% off and 85% right in sign). Trends between faces are barely tested. No measured case had a halogen, a precursor or a large ligand, or was on Mo or a compound.", "A random 75 early fragments were searched again, about three times as hard and from another seed. In rev-vdW-DF2 that found a state over 0.1 eV lower (3% of a mean formation energy) in 6 of them, by at most 0.8 eV. The larger ones among them had had about 50 to 65 starts on PET-MAD, where later ones have 112."], "first_starts_that_became_something_else_on_PET-MAD": {"SiHF* + F*": 1}, "formation_energy_eV": {"reaction": "2 HF(g) + SiH4(g) → SiHF2* + 2.5 H2(g)", "rev-vdW-DF2": -3.66, "r²SCAN+rVV10": -4.11, "optB88-vdW": -3.62, "RPBE": -2.8, "range": "1.31 eV, 37% of their mean size (0.49 eV without RPBE)", "signs": "agree"}, "in_rev-vdW-DF2": {"bonded": "Si to 2 Co and 2 Si; H to 1 Co", "bonds_to_the_slab_Å": {"Si2–Co(s)": [2.22, 2.32], "Si2–Si(s)": [2.73, 2.86], "H3–Co(s)": [1.57]}, "own_bonds_Å": {"F1–Si2": 1.62, "Si2–H3": 1.75, "Si2–F4": 1.62}, "bader_charge_e": -0.05, "bader_charges_e": {"F1": -0.86, "Si2": 2.08, "H3": -0.41, "F4": -0.86}, "work_function_eV": {"clean": 4.79, "with_it": 5.14}, "d_band_centre_of_the_bonded_atoms_when_clean_eV": -1.2, "largest_move_of_a_slab_atom_Å": 0.18, "wavenumbers_cm-1": "71 106 121 191 212 293 371 548 794 822 949 1699", "poses_and_their_eV_above_it_on_the_structures_mesh": [["Si to 2 Co and 2 Si; H to 1 Co", 0.0], ["Si to 2 Co and 2 Si; H to 1 Co", 0.05], ["Si to 1 Co and 1 Si; H to 1 Co", 0.18]], "structure_Å": "F1 0.00 0.00 2.32; Si2 -0.45 -1.30 1.46; H3 -2.17 -1.07 1.61; F4 -0.19 -2.45 2.57; Co(s) 0.34 -1.71 -0.69; Si(s) -0.72 0.51 -0.74; Si(s) -1.24 -3.41 -0.08; Co(s) -2.15 -1.19 0.04"}, "run_times": ["a search for a fragment's poses with the learned potential PET-MAD (100 atoms): 255 s on 16 vCPUs (AMD EPYC).", "relaxations with a learned potential, and not DFT (100 atoms): 11 s on one shared H100.", "rev-vdW-DF2 relaxation of a slab, 4 runs (96 to 100 atoms): 26 to 224 s each on 16 vCPUs (AMD EPYC, Intel Xeon).", "rev-vdW-DF2 single point on a slab, with a search for lower electronic states, 3 runs (96 to 100 atoms): 20 to 341 s each on 16 vCPUs (AMD EPYC).", "r²SCAN+rVV10 single point on a slab, with a search for lower electronic states, 2 runs (96 to 100 atoms): 140 to 220 s each on 16 vCPUs (AMD EPYC).", "optB88-vdW single point on a slab, with a search for lower electronic states, 2 runs (96 to 100 atoms): 38 to 144 s each on 16 vCPUs (AMD EPYC, Intel Xeon).", "RPBE single point on a slab, with a search for lower electronic states, 2 runs (96 to 100 atoms): 33 to 216 s each on 16 vCPUs (AMD EPYC, Intel Xeon).", "rev-vdW-DF2 force constants of an adsorbate by finite differences in the DFT code (100 atoms): 446 s on 16 vCPUs (AMD EPYC)."]}